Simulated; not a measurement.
{"formula": "LaNi4Si4", "space_group": "I4/m", "property": "relaxed structure and formation energy", "method": {"name": "r²SCAN", "program": "dft", "known_error": "On alloys and other crystals with few anions or none in our tests, it missed measured formation enthalpies by 0.05 eV per atom and volumes by 1.5% on average. Its competing phases and elements may have used any of our builds. Put on one zero, their energies agreed within 0.13 meV per atom in nine of ten, but about one magnetic run in fifty ended in another state."}, "notes": ["A learned potential took the relaxation's first steps, and DFT finished it. No distortion of lower symmetry was looked for, except any that an order of spins or orbitals brings, so the crystal may be unstable against one.", "The hull is built from a list of measured and predicted phases of these elements, in the same method. Most of those were relaxed by a learned potential and then loosely by DFT, which in a few left the potential's cell as it was.", "In our tests the cohesive energies of 22 transition metals missed by 0.4 eV per atom on average, and a compound carries its elements' errors in proportion.", "The states at the Fermi level are averaged over about 0.1 eV.", "The formation energy is relative to double hcp La, ferromagnetic fcc Ni and diamond Si.", "Our list of phases has no other structure of this formula, so none was compared."], "structure": {"cell": {"a": 7.859, "c": 4.297}, "sites": [["La", "2a", 0, 0, 0], ["Ni", "8h", 0.1867, 0.326, 0], ["Si", "8h", 0.1218, 0.6085, 0]], "relaxed_in": "r²SCAN", "before_relaxation": {"source": "a calculated one from the Alexandria database", "space_group": "I4/m", "cell": {"a": 7.909, "c": 4.344}, "sites": [["La", "2a", 0, 0, 0], ["Ni", "8h", 0.1873, 0.3271, 0], ["Si", "8h", 0.1209, 0.6099, 0]]}}, "values": {"formation_energy_eV_per_atom": -0.583, "energy_above_hull_meV_per_atom": 74, "cohesive_energy_eV_per_atom": 5.16, "band_gap_eV": 0.0, "states_at_fermi_level_per_eV_per_atom": 0.4, "unenhanced_sommerfeld_coefficient_mJ_per_K2_per_mol_of_atoms": 0.94, "density_g_per_cm3": 6.08, "volume_Å3_per_atom": 14.74, "magnetic_order": "none", "dimensions_of_bonding": 3, "is_polar": false, "nearest_neighbours_Å": {"Ni–Si": 2.27, "La–Ni": 2.95}, "neighbours": {"La": "12 Ni (4 at 2.95 and 8 at 3.54 Å) and 4 Si at 3.22 Å [8 more Si at 3.77 Å]", "Ni": "5 Si (3 at 2.27, 1 at 2.28 and 1 at 2.48 Å), 2 Ni at 2.65 Å and 3 La (1 at 2.95 and 2 at 3.54 Å)", "Si": "5 Ni (3 at 2.27, 1 at 2.28 and 1 at 2.48 Å), 5 Si (1 at 2.56 and 4 at 2.81 Å) and 1 La at 3.22 Å [2 more La at 3.77 Å]"}, "lowest_mixture_of_other_formulas": [{"formula": "La2Ni3Si5", "space_group": "Ibam", "share_of_atoms": 0.37, "formation_energy_eV_per_atom": -0.765, "structure_is_by_analogy": true}, {"formula": "LaNi5Si3", "space_group": "Cmcm", "share_of_atoms": 0.333, "formation_energy_eV_per_atom": -0.698, "structure_is_from": "Alexandria"}, {"formula": "NiSi", "space_group": "Pnma", "share_of_atoms": 0.296, "formation_energy_eV_per_atom": -0.475, "structure_is_from": "the Materials Project"}], "energy_above_that_mixture_meV_per_atom": 74}, "notes_on_the_results": {"notes": ["No lower state came from starting with parallel or opposed spins."]}, "run_times": {"relaxation_and_ground_state": ["The learned potential PET-OMat, first guess at the structure, which DFT may not use (9 atoms): 9 s on 4 vCPUs (AMD EPYC).", "r²SCAN single point, 6 runs (9 atoms): from 12 s (256 k-points, light settings) to 37 s (768 k-points) on 4 vCPUs (Intel Xeon), summing to 2.5 min.", "r²SCAN single point, 3 runs (18 atoms, 128 k-points, spin-polarised, light settings): 7 to 12 s each on 16 vCPUs (AMD EPYC), summing to 27 s.", "r²SCAN relaxation (9 atoms, 320 k-points, 4 steps): 8 s on 16 vCPUs (AMD EPYC).", "r²SCAN single point with band energies (9 atoms, 320 k-points, bands at 282 k-points): 5 s on 16 vCPUs (AMD EPYC).", "Together these used 21 vCPU-minutes."]}}